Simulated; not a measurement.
{"formula": "Ca2CuAu3Zn4", "space_group": "P-4m2", "property": "Mössbauer parameters", "of": {"nucleus": "197Au"}, "method": {"name": "r²SCAN", "program": "dft", "known_error": "Those of linear gold(I) were 11 to 38% too small, and those of square-planar gold(III) up to 1.9 mm/s off, most of all where the measured one is near zero."}, "notes": ["Spin–orbit coupling is left out, which can move the gradients at and beside Au. In our tests it moved some heavy elements' by next to nothing, and Bi's in Bi₂Se₃ by over half.", "The line was fitted to shifts from −1.47 to +2.45 mm/s, so one outside that range may be further off."], "caution": "Some of these results are doubtful; see the notes after them.", "structure": {"cell": {"a": 4.116, "c": 11.321}, "sites": [["Ca", "2g", 0, 0.5, 0.2466], ["Cu", "1a", 0, 0, 0], ["Au", "1b", 0.5, 0.5, 0], ["Au", "2g", 0, 0.5, 0.6445], ["Zn", "1c", 0.5, 0.5, 0.5], ["Zn", "1d", 0, 0, 0.5], ["Zn", "2g", 0, 0.5, 0.8692]], "relaxed_in": "r²SCAN", "starting_structure": "a calculated one from the Alexandria database"}, "values": {"sites": {"Au1": {"isomer_shift_mm_per_s": null, "quadrupole_splitting_mm_per_s": 0.09, "Vzz_1e21_V_per_m2": 0.85, "asymmetry": 0, "Vzz_axis": "along c"}, "Au2": {"isomer_shift_mm_per_s": null, "quadrupole_splitting_mm_per_s": -1.6, "Vzz_1e21_V_per_m2": -15.1, "asymmetry": 0.04, "Vzz_axis": "along c (towards a neighbouring Zn)"}}}, "ground_state": {"method": "r²SCAN", "program": "dft", "energy_above_hull_meV_per_atom": 48, "magnetic_order": "none"}, "notes_on_the_results": {"notes": ["The parameters are for atoms at rest. Velocities are for the γ ray of 77.3 keV. The splitting has the sign of eQVzz, for the ground level's tabulated quadrupole moment Q of +547 mb (Stone, IAEA, INDC(NDS)-0833, 2021). A site's number counts its element's sites in the structure's order.", "At Au1 the isomer shift comes out as +4.28 mm/s.", "At Au1, a coarser mesh of k-points changes the quadrupole splitting by 0.01 mm/s.", "At Au2 the isomer shift comes out as +5.66 mm/s.", "By Löwdin's projections in the DFT code, Au1's d orbitals hold 9.76 electrons, and dxy + dx²−y² − (dxz + dyz)/2 − dz² is 0.00, with z along the axis of Vzz; Au2's d orbitals hold 9.75 electrons, and dxy + dx²−y² − (dxz + dyz)/2 − dz² is +0.01, with z along the axis of Vzz. These counts move charge from anions to cations, so they compare only between sites with like neighbours, and to about 0.03 electron. A positive imbalance makes Vzz more positive, but uneven p orbitals, which aren't counted, often outweigh it.", "The isomer shift is against a source in Pt, from the density at the nucleus by a straight line that is fitted to the measured shifts of 12 sites. It misses those by nearly a fifth of their range, so the shift isn't given as a value."]}, "run_times": {"this_property": ["r²SCAN single point with electric field gradients (10 atoms, 1,960 k-points): 3.5 min on 4 vCPUs (Intel Xeon).", "r²SCAN single point with electric field gradients on a coarser k-mesh as a check (10 atoms, 968 k-points): 43 s on 4 vCPUs (Intel Xeon).", "r²SCAN single point (10 atoms, 432 k-points): 41 s on 4 vCPUs (AMD EPYC).", "Together these used 19 vCPU-minutes."]}}